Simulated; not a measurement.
{"formula": "ScSiTe3", "space_group": "P-31m", "property": "point defect", "of": {"defect": "F on Te's site"}, "method": {"name": "HSE06 supercell at one k-point, with the atoms held where r²SCAN+rVV10 left them after a search in PBEsol, and corrected for its size", "program": "VASP 6.6.1, with our DFT code for the band gap and the permittivities, and pydefect 0.10.1 for the correction", "known_error": "Twenty donors' levels were 0.13 eV from measured ones on average, but the eight deeper than 0.1 eV were 0.3 off and the worst 1.2."}, "notes": ["Charges from +1 to −1 were calculated, in a supercell of 50 atoms whose images lie 10.0 Å apart. There, at one mean-value k-point, away from Γ, VASP relaxed twelve defect structures with PBEsol, and then, with r²SCAN+rVV10, the best at each charge that the defect held. A relaxation stops, often at its first step in the second functional, once it is predicted to gain under 4 meV more in the first or 8 meV in the second, and that gain is counted. One that runs out of steps may have up to 50 meV left. The size correction (after Kumagai and Oba) uses a static permittivity of 7.0 to 15.7 by axis.", "Only the nearest neighbours are listed, so longer bonds may be left out.", "The remaining notes are on the crystal's structure and ground state.", "Without spin–orbit coupling, a narrow gap in r²SCAN+rVV10 of a compound of Sb, Te, Hg or Tl can be too wide as well as too narrow.", "With spin–orbit coupling a gap in r²SCAN+rVV10 is usually too narrow, so it needn't be nearer the real one than the gap without."], "values": {"host_band_gap_eV": 1.24, "stable_charges": [1, -1], "transition_levels": [{"charges": "+1/-1", "above_valence_band_eV": 1.04, "below_conduction_band_eV": 0.2}]}, "structure": {"cell": {"a": 7.023, "c": 7.161}, "sites": [["Sc", "2c", "1/3", "2/3", 0], ["Si", "2e", 0, 0, 0.1596], ["Te", "6k", 0.3433, 0, 0.2591]], "relaxed_in": "r²SCAN+rVV10", "starting_structure": "a guess, made by putting other elements into another crystal's structure, and relaxing or resizing it with learned potentials"}, "ground_state": {"method": "r²SCAN+rVV10", "program": "our DFT code", "energy_above_hull_meV_per_atom": 0, "magnetic_order": "none"}, "notes_on_the_results": {"notes": ["VASP then ran HSE06 on three of the defect's structures and on the perfect cell, with the atoms held. Those are the states that were stable in r²SCAN or might become so, and the hybrid hasn't tested any other charge. The valence-band top is the perfect cell's highest level, moved by r²SCAN's step from its k-point to the true top, and the gap of 1.2 eV is HSE06's by our DFT code. These values leave out spin–orbit coupling, which narrows the ground state's gap by 0.24 eV.", "As the Fermi level rises through the gap, the defect's charge goes from +1 to −1. (+1/−1) lies 1.04 eV above the valence-band top and 0.20 eV below the conduction-band bottom. It takes more than one electron at once (negative U), and there the charge 0 lies 0.13 eV higher.", "Counting from the valence-band top, the study from r²SCAN+rVV10's energies, in the same gap, has (+1/−1) at 0.96 eV.", "At a charge of +1, it has 2 Sc at 2.06 Å, where Te had 1 Si at 2.51 Å and 2 Sc at 2.96 Å (of which 1 Si is now 3.75 Å away), and lies 1.3 Å off the site, and one Si atom has moved 1.0 Å away from the defect's site. At a charge of −1, it has 2 Sc at 2.06 Å, where Te had 1 Si at 2.51 Å and 2 Sc at 2.96 Å (of which 1 Si is now 4.20 Å away), and lies 1.2 Å off the site, and one Si atom has moved 1.4 Å away from the defect's site."]}, "run_times": {"this_property": ["Our DFT code, r²SCAN single point, 2 runs (10 atoms): 10 s (150 k-points) and 14 s (4×4×4 k-mesh) on 4 vCPUs.", "Our DFT code, r²SCAN single point with band energies (10 atoms, 81 k-points, bands at 66 k-points): 8 s on 16 vCPUs (AMD EPYC).", "Our DFT code, r²SCAN single point with band energies, 4 runs (10 atoms): from 11 s (4×4×4 k-mesh, bands at 4 k-points) to 22 s (81 k-points, bands at 35 k-points) on 4 vCPUs, summing to 62 s.", "Our DFT code, HSE06 single point with band energies (10 atoms, 4×4×4 k-mesh, bands at 4 k-points): 1.7 min on 16 vCPUs (AMD EPYC).", "Our DFT code, r²SCAN DFPT Γ-point phonons, permittivity and Born charges with their ground state (10 atoms, 81 k-points, further k-points of its own for the field's response): 59 s on 16 vCPUs (AMD EPYC).", "pydefect, finite-size charge corrections, 12 runs: 2 to 3 s each on 4 vCPUs (AMD EPYC), summing to 34 s.", "Its runs, timed or not, include those on the perfect crystal, and the semilocal search for the defect's structures."]}}